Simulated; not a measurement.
{"formula": "PrGeBO5", "space_group": "P3_1", "property": "spontaneous polarisation and its reversal", "method": {"name": "r²SCAN, by the Berry phase along a path from a relaxed non-polar structure, at 0 K", "program": "Our DFT code, with our own scripts for that structure, the path, the branch and the barrier", "known_error": "In our tests on 22 ferroelectric phases, the polarisation at 0 K was typically 28% from the one measured at finite temperature and usually too high, by half or more in all five with barriers under 5 meV per atom. At worst it was 6.6 times the measured one in SrBi₂Ta₂O₉ and 3.5 times in Sn₂P₂S₆, or 1.9 and 2.3 times other published values, which we took up only after seeing those misses. No measurement tests the barrier or the field."}, "notes": ["The polarisation is the change from the reference, a non-polar structure halfway to the reversed crystal, on the one branch that the Berry phase follows over 6 points of a path from there to the crystal, which are interpolated and not relaxed. It is the charge that this route carries, and one that moves other atoms, or turns whole molecules, can give another size or the opposite sign.", "The reference was relaxed with its symmetry held, and is given with its own axes, origin and order of sites.", "The reference is the top of the path. Another route could be easier.", "The ideal field comes from the path's steepest slope of the energy against the polarisation, with the whole crystal turning over at once. Real crystals switch at far lower fields, by moving the walls between domains, if they don't break down first.", "Of three far references that were found, DFT was given only the two that a learned potential, PET-OMat, chose after relaxing each itself. No value here is the potential's.", "References were sought only in the crystal's primitive cell. An antipolar order that needs a larger cell wasn't tried, and could lie far lower, even below the crystal.", "The tests that give the known error had no compound of Pr.", "The remaining notes are on the crystal's structure and ground state.", "Pr is calculated as trivalent, with its 4f electrons held in the core, so their moment and levels are left out. Its PAW file is pslibrary's, regenerated with an added f projector that was set by agreement with VASP.", "Pr's filled 4f level can really lie above the anions' bands, and narrow the gap greatly.", "The gap in r²SCAN is usually too narrow, unless a real 4f level lies inside it."], "caution": "Some of these results are doubtful; see the notes after them.", "values": {"spontaneous_polarisation_μC_per_cm2": 4.7, "switching_barrier_upper_bound_meV_per_atom": 9.2, "polar_well_depth_upper_bound_meV_per_atom": 9.2, "ideal_switching_field_upper_bound_MV_per_cm": 42.8, "its_components_along_the_axes_μC_per_cm2": {"c": 4.7}, "quanta_between_branches_μC_per_cm2": {"c": 37.9}, "shifts_along_the_polarisation_Å": {"Pr": 0.09, "Ge": 0.09, "B": -0.12, "O1": -0.35, "O2": 0.05, "O3": 0.04, "O4": 0.16, "O5": 0.1}, "reference_band_gap_eV": 4.47, "reference_energy_above_the_crystal_meV_per_atom": 9.2, "reference_structure": {"space_group": "P3_121", "cell": {"a": 6.917, "c": 6.91}, "sites": [["Pr", "3a", 0.4058, 0, "1/3"], ["Ge", "3b", 0.4238, 0, "5/6"], ["B", "3a", 0.8905, 0, "1/3"], ["O", "3b", 0.9695, 0, "5/6"], ["O", "6c", 0.1409, 0.6128, 0.3484], ["O", "6c", 0.1572, 0.3459, 0.0167]]}}, "structure": {"cell": {"a": 6.983, "c": 6.802}, "sites": [["Pr", "3a", 0.0021, 0.4156, 0], ["Ge", "3a", 0.4226, 0.0066, 0.1673], ["B", "3a", 0.0163, 0.8996, 0.9697], ["O", "3a", 0.02, 0.0646, 0.1019], ["O", "3a", 0.138, 0.6126, 0.6762], ["O", "3a", 0.1564, 0.3508, 0.3439], ["O", "3a", 0.3259, 0.1411, 0.3278], ["O", "3a", 0.5474, 0.3892, 0.6535]], "relaxed_in": "r²SCAN", "starting_structure": "a calculated one from the Materials Project"}, "ground_state": {"method": "r²SCAN", "program": "our DFT code", "energy_above_hull_meV_per_atom": 0, "magnetic_order_without_4f_moments": "none"}, "notes_on_the_results": {"notes": ["The shifts of the crystal's sites run from the reference to the crystal, and are measured from the mean of the O atoms. The largest shift in any direction is 0.54 Å, of O.", "The path has a gap at every point that was calculated.", "The search went on to far references, which take a large shear, or a shift of over 1.2 Å for some atom or 0.56 Å as a root mean square. Their paths' values are printed only for comparison, since a real crystal may well not switch by so long a route.", "A far one, in space group P3_112, lies 351 meV per atom above the crystal. Its unrelaxed path's barrier is 351 meV per atom, and it carries 4.7 μC/cm²."]}, "run_times": {"this_property": ["Our DFT code, r²SCAN relaxation, 4 runs (24 atoms): from 10 s (36 k-points, 2 steps) to 39 s (36 k-points, 25 steps) on 16 vCPUs (AMD EPYC), summing to 84 s.", "Our DFT code, r²SCAN single point, 2 runs (24 atoms): 25 s (144 k-points) and 31 s (150 k-points) on 4 vCPUs (AMD EPYC).", "Our DFT code, r²SCAN single point (24 atoms, 144 k-points): 25 s on 16 vCPUs (AMD EPYC).", "Our DFT code, r²SCAN single point with band energies, 2 runs (24 atoms): 12 s (48 k-points, bands at 39 k-points) and 12 s (4×4×4 k-mesh, bands at 34 k-points) on 16 vCPUs (AMD EPYC).", "Our DFT code, r²SCAN single point with band energies, 2 runs (24 atoms): 17 s (4×4×4 k-mesh, bands at 3 k-points) and 20 s (48 k-points, bands at 11 k-points) on 4 vCPUs (AMD EPYC).", "Our DFT code, r²SCAN single point with Berry-phase polarisation, 16 runs (24 atoms, 4×4×4 k-mesh): 16 to 25 s each on 4 vCPUs, summing to 4.8 min.", "The learned potential PET-OMat, screening of polarisation-switching paths (24 atoms, 3 paths): 43 s on 4 vCPUs (AMD EPYC).", "Together these used 64 vCPU-minutes."]}}